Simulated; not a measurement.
{"formula": "AgCuInGaTe4", "space_group": "I-4", "property": "point defect", "of": {"defect": "Si on Ga's site"}, "method": {"name": "HSE06 supercell at one k-point, with the atoms held where r²SCAN+rVV10 left them after a search in PBEsol, and corrected for its size", "program": "VASP 6.6.1, with our DFT code for the band gap and the permittivities, and pydefect 0.10.1 for the correction", "known_error": "Twenty donors' levels were 0.13 eV from measured ones on average, but the eight deeper than 0.1 eV were 0.3 off and the worst 1.2."}, "notes": ["Charges from +1 to −1 were calculated, in a supercell of 48 atoms whose images lie 11.6 Å apart. There, at one mean-value k-point, away from Γ, VASP relaxed eleven defect structures with PBEsol, and then, with r²SCAN+rVV10, the best at each charge that the defect held. A relaxation stops, often at its first step in the second functional, once it is predicted to gain under 4 meV more in the first or 8 meV in the second, and that gain is counted. One that runs out of steps may have up to 50 meV left. The size correction (after Kumagai and Oba) uses a static permittivity of 12.8 to 13.4 by axis.", "Only the nearest neighbours are listed, so longer bonds may be left out.", "A shallow level's depth isn't the hybrid's own, since the model takes its mass and permittivity from the study in r²SCAN.", "The remaining notes are on the crystal's structure and ground state.", "r²SCAN+rVV10 puts Cu's and Ag's filled d levels too high, so such a compound's gap is typically 0.6 to 1.1 eV too narrow, and can close.", "With spin–orbit coupling a gap in r²SCAN+rVV10 is usually too narrow, so it needn't be nearer the real one than the gap without."], "values": {"host_band_gap_eV": 1.1, "stable_charges": [1, 0], "transition_levels": [{"charges": "+1/0", "above_valence_band_eV": 1.1, "below_conduction_band_eV": 0.0, "kind": "shallow donor"}]}, "structure": {"cell": {"a": 6.256, "c": 12.25}, "sites": [["Ag", "2a", 0, 0, 0], ["Cu", "2c", 0, 0.5, 0.25], ["In", "2d", 0, 0.5, 0.75], ["Ga", "2b", 0, 0, 0.5], ["Te", "8g", 0.2241, 0.2581, 0.3744]], "relaxed_in": "r²SCAN+rVV10", "starting_structure": "a calculated one from the Materials Project"}, "ground_state": {"method": "r²SCAN+rVV10", "program": "our DFT code", "energy_above_hull_meV_per_atom": 5, "magnetic_order": "none"}, "notes_on_the_results": {"notes": ["VASP then ran HSE06 on three of the defect's structures and on the perfect cell, with the atoms held. Those are the states that were stable in r²SCAN or might become so, and the hybrid hasn't tested any other charge. The valence-band top is the perfect cell's highest level, moved by r²SCAN's step from its k-point to the true top, and the gap of 1.1 eV is HSE06's by our DFT code. These values leave out spin–orbit coupling, which narrows the ground state's gap by 0.18 eV.", "As the Fermi level rises through the gap, the defect's charge goes from +1 to 0. (+1/0) is shallow: no deeper state of its electron was found, and a hydrogen-like model with a calculated band mass of 0.094 free-electron masses binds it by under 0.01 eV. No negative state was found to be stable in the gap (though the crossing (+1/−1) lies only 0.12 eV inside the conduction band).", "Counting from the valence-band top, the study from r²SCAN+rVV10's energies, in the same gap, has (+1/0) shallow, under 0.01 eV from the conduction-band bottom by a hydrogen-like model.", "At a charge of +1, it has 4 Te at 2.56 Å, where Ga had 4 Te at 2.63 Å."]}, "run_times": {"this_property": ["Our DFT code, r²SCAN single point, 2 runs (8 atoms): 13 s (36 k-points) and 27 s (144 k-points) on 4 vCPUs (Intel Xeon Platinum 8488C).", "Our DFT code, r²SCAN single point with band energies, 3 runs (8 atoms): from 14 s (5×5×5 k-mesh, bands at 3 k-points) to 46 s (75 k-points, bands at 4 k-points) on 4 vCPUs, summing to 1.7 min.", "Our DFT code, HSE06 single point with band energies (8 atoms, 75 k-points, bands at 1 k-point): 69 s on 16 vCPUs (Intel Xeon).", "Our DFT code, r²SCAN DFPT Γ-point phonons, permittivity and Born charges with their ground state (8 atoms, 144 k-points, further k-points of its own for the field's response): 2.8 min on 16 vCPUs (Intel Xeon).", "pydefect, finite-size charge corrections, 12 runs: 2 to 4 s each on 4 vCPUs, summing to 39 s.", "Its runs, timed or not, include those on the perfect crystal, and the semilocal search for the defect's structures."]}}